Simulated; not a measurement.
{"formula": "Zr7Ni10", "space_group": "Cmce", "property": "electric field gradients and quadrupole couplings", "method": {"name": "r²SCAN", "program": "our DFT code", "known_error": "In our tests on 74 crystals, 83 quadrupole couplings of various elements lay typically 10% from the measured ones, and within 25% four times in five, though small ones can be far off."}, "notes": ["The gradients are for atoms at rest. Vzz is the tensor's principal value of largest size. A coupling is the size of eQVzz/h, for the isotope's tabulated quadrupole moment Q (Stone, IAEA, INDC(NDS)-0833, 2021). A site's number counts its element's sites in the structure's order."], "caution": "Some of these results are doubtful; see the notes after them.", "structure": {"cell": {"a": 12.337, "b": 9.118, "c": 9.121}, "sites": [["Zr", "4a", 0, 0, 0], ["Zr", "8d", 0.3085, 0, 0], ["Zr", "8e", 0.25, 0.2482, 0.25], ["Zr", "8f", 0, 0.1861, 0.314], ["Ni", "8f", 0, 0.1069, 0.6058], ["Ni", "16g", 0.145, 0.0081, 0.7926], ["Ni", "16g", 0.1452, 0.2078, 0.0076]], "relaxed_in": "r²SCAN", "starting_structure": "a measured one from the Crystallography Open Database"}, "values": {"sites": {"Zr1": {"Vzz_1e21_V_per_m2": -3.27, "asymmetry": 0.55, "isotope": "91Zr", "quadrupole_coupling_size_MHz": 13.9, "highest_NQR_line_MHz": 3.96}, "Zr2": {"Vzz_1e21_V_per_m2": -3.35, "asymmetry": 0.09, "isotope": "91Zr", "quadrupole_coupling_size_MHz": 14.2, "highest_NQR_line_MHz": 4.27}, "Zr3": {"Vzz_1e21_V_per_m2": 3.91, "asymmetry": 0.19, "isotope": "91Zr", "quadrupole_coupling_size_MHz": 16.6, "highest_NQR_line_MHz": 4.95}, "Zr4": {"Vzz_1e21_V_per_m2": -0.94, "asymmetry": 0.65, "isotope": "91Zr", "quadrupole_coupling_size_MHz": 4.0, "highest_NQR_line_MHz": 1.12}, "Ni1": {"Vzz_1e21_V_per_m2": 0.97, "asymmetry": 0.55, "Vzz_axis": "along its bonds to Ni and Zr", "isotope": "61Ni", "quadrupole_coupling_size_MHz": 3.81, "highest_NQR_line_MHz": 2.0}, "Ni2": {"Vzz_1e21_V_per_m2": -2.85, "asymmetry": 0.22, "Vzz_axis": "at 72° to its shortest bond (to Zr)", "isotope": "61Ni", "quadrupole_coupling_size_MHz": 11.2, "highest_NQR_line_MHz": 5.62}, "Ni3": {"Vzz_1e21_V_per_m2": -3.26, "asymmetry": 0.51, "Vzz_axis": "at 72° to its shortest bond (to Zr)", "isotope": "61Ni", "quadrupole_coupling_size_MHz": 12.8, "highest_NQR_line_MHz": 6.65}}}, "ground_state": {"method": "r²SCAN", "program": "our DFT code", "energy_above_hull_meV_per_atom": 19, "magnetic_order": "none"}, "notes_on_the_results": {"notes": ["By Löwdin's projections, Ni1's d orbitals hold 8.84 electrons, and dxy + dx²−y² − (dxz + dyz)/2 − dz² is −0.02, with z along the axis of Vzz; Ni2's d orbitals hold 8.83 electrons, and dxy + dx²−y² − (dxz + dyz)/2 − dz² is −0.03, with z along the axis of Vzz; Ni3's d orbitals hold 8.83 electrons, and dxy + dx²−y² − (dxz + dyz)/2 − dz² is −0.04, with z along the axis of Vzz. These counts move charge from anions to cations, so they compare only between sites with like neighbours, and to about 0.03 electron. A positive imbalance makes Vzz more positive, but uneven p orbitals, which aren't counted, often outweigh it.", "The gradient at Ni1, Ni2 and Ni3 is less sure than the known error says. In our repeats of gradients over 0.3 × 10²¹ V/m² that passed our other checks, our DFT code's and VASP's sizes differed by over a quarter at 17 of 48 sites of Ni and 12 of 44 of Ir, against 4% of all others.", "At Zr1, Zr2, Zr3 and Zr4, a coarser mesh of k-points may change the gradient by up to a quarter, or by 0.04 × 10²¹ V/m² where it is small."]}, "run_times": {"this_property": ["Our DFT code, r²SCAN single point with electric field gradients, 2 runs (34 atoms): 48 s (128 k-points) and 58 s (192 k-points) on 16 vCPUs (AMD EPYC).", "Our DFT code, r²SCAN single point (34 atoms, 192 k-points): 81 s on 16 vCPUs (AMD EPYC).", "Together these used 50 vCPU-minutes."]}}